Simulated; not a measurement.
{"formula": "Pd2SnSb", "space_group": "P-6m2", "property": "plasma frequency and Fermi velocity", "method": {"name": "r²SCAN", "program": "The DFT code and BoltzTraP2 26.3.1", "known_error": "In our tests on 28 metals, its plasma frequencies missed the measured ones by 13% in the median and were mostly too high, most of all in the magnets Fe and FeSn, at 1.7 and 2.6 times the measured."}, "notes": ["BoltzTraP2 interpolated the bands from 210 irreducible k-points. The sums over the Fermi surface are at 300 K, without spin–orbit coupling. The plasma frequency is Drude's, unscreened. All electrons are taken to have one mean free path λ, which isn't calculated. Correlations that make electrons heavier are left out."], "structure": {"cell": {"a": 4.063, "c": 5.679}, "sites": [["Pd", "2g", 0, 0, 0.25], ["Sn", "1c", "1/3", "2/3", 0], ["Sb", "1f", "2/3", "1/3", 0.5]], "relaxed_in": "r²SCAN", "starting_structure": "a calculated one, made by putting other elements into a structure from the Materials Project or the Crystallography Open Database and relaxing it with the learned potential PET-OMat"}, "values": {"plasma_frequency_eV": 6.34, "rms_fermi_velocity_1e5_m_per_s": 9.56, "resistivity_times_mean_free_path_1e-16_ohm_m2": 11.9, "lowest_plasma_frequency_eV": 5.78, "highest_plasma_frequency_eV": 6.6, "resistivity_times_mean_free_path_along_best_axis_1e-16_ohm_m2": 11.3, "resistivity_times_mean_free_path_along_worst_axis_1e-16_ohm_m2": 13.3}, "ground_state": {"method": "r²SCAN", "program": "dft", "energy_above_hull_meV_per_atom": 0, "magnetic_order": "none"}, "notes_on_the_results": {"notes": ["The plasma frequency is 6.60 eV in the ab plane and 5.78 along c, with a root mean square of 6.34. On their own k-mesh, these sums have 0.34 states per eV and atom at the Fermi level.", "The resistivity times λ is 11.3 × 10⁻¹⁶ Ω m² in the ab plane and 13.3 along c, with a harmonic mean of 11.9."]}, "run_times": {"this_property": ["r²SCAN single point with band energies, 3 runs (4 atoms, 700 k-points): from 17 s (bands at 95 k-points) to 22 s (bands at 210 k-points) on 4 vCPUs (AMD EPYC), summing to 56 s.", "BoltzTraP2, band interpolation and Boltzmann transport, 2 runs (4 atoms, 4 bands): 10 s (95 irreducible k-points) and 11 s (210 irreducible k-points) on 4 vCPUs (Intel Xeon).", "Together these used 5.1 vCPU-minutes."]}}